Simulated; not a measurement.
{"formula": "Y3MgAl2", "space_group": "P4/mmm", "property": "Bader charges", "method": {"name": "r²SCAN, with Bader's analysis of the density", "program": "our DFT code", "known_error": "In our tests on over 100 crystals, our DFT code's and VASP's mean charges of an element differed by 0.01 e in the median, and by about 0.3 e at most, in perchlorates, where our DFT code's match a calculation with all the electrons."}, "notes": ["Sites are numbered by element in the order of the structure's list, and are given only where an element's atoms differ by 0.05 e or more.", "A Bader charge is not an oxidation state: in a salt it's usually smaller, and in an alloy it also counts how the atoms share the space.", "Our own script averages the atoms' charges, and gives any maximum of the density on a bond between two like atoms of a non-metal or metalloid to those atoms.", "Electrons between the atoms, as in an electride, count as an atom's unless the density has a maximum there."], "caution": "The crystal's structure or ground state is in some doubt; see the notes after the results.", "structure": {"cell": {"a": 3.657, "c": 11.073}, "sites": [["Y", "1a", 0, 0, 0], ["Y", "2g", 0, 0, 0.3215], ["Mg", "1d", 0.5, 0.5, 0.5], ["Al", "2h", 0.5, 0.5, 0.1639]], "relaxed_in": "r²SCAN", "starting_structure": "a calculated one from the Alexandria database"}, "values": {"mean_charges_e": {"Y": 1.27, "Mg": -0.5, "Al": -1.65}, "charges_of_unlike_sites_e": {"Y1": 1.37, "Y2": 1.22}, "mean_basin_volumes_Å3": {"Y": 19.3, "Mg": 25.4, "Al": 32.4}}, "ground_state": {"method": "r²SCAN", "program": "our DFT code", "energy_above_hull_meV_per_atom": 28, "magnetic_order": "none"}, "notes_on_the_results": {"notes": ["The remaining notes are on the crystal's structure and ground state.", "Another structure of this formula, one from Alexandria in space group P-3m1, lies 19 meV per atom below the crystal."]}, "run_times": {"this_property": ["Our DFT code, r²SCAN single point with Bader charges (6 atoms, 588 k-points): 12 s on 4 vCPUs (Intel Xeon)."]}}